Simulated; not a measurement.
{"step": "RuCp2* → Ru(cyclo[CCHCHCHCH])(Cp)* + H*", "covered_by": "(Cp)*, 2 in the cell, or 1.3 a nm²", "abbreviations": {"Cp": "cyclopentadienyl, C5H5"}, "face": "Ru(0001)", "about": "Part of a network of reactions for the thermal atomic layer deposition of Ru on itself. The slab was cut from the crystal at rev-vdW-DF2's lattice (a = 2.711, c = 4.276 Å), and is 6.4 Å thick, with its lowest 50% of atoms held. In rev-vdW-DF2's tests of this slab with Cl, CO and an adatom, a finer k-mesh than the energies' moved an energy of adsorption by up to 0.01 eV (0.5%), a wider cell (where the site was the same) by 0.01 eV (0.6%), and more held layers by 0.07 eV (3.3%), where the percentages are of those energies' mean size.", "method": "Plane-wave PAW DFT in our DFT code. rev-vdW-DF2 made the structures and vibrations, from starts that learned potentials proposed, and r²SCAN+rVV10, optB88-vdW and RPBE are single points on those structures. optB88-vdW is close kin to rev-vdW-DF2, so their agreement shows little. RPBE has no dispersion, so it binds large fragments too weakly, to the slab and to each other. A star marks what is adsorbed. Energies are electronic, with no zero-point energy unless they say so. PET-MAD ran with D3 dispersion. The slab is Ru100, with its lowest 50 atoms held, in a cell of 1.59 nm² by 27.5 Å, with a dipole correction. Its k-mesh is 2×2 shifted for structures and 3×3 shifted for energies, which are extrapolated from a Gaussian smearing of 0.2 eV. Each energy had a search for lower electronic states. rev-vdW-DF2's also tested for a magnet, and the other methods have spin only where it found one. In a bond or a structure the slab's atoms are marked (s) and the layer's (l), and z is from the slab's highest atom under the layer alone. Atoms count as bonded within 1.22 times the sum of their covalent radii plus 0.1 Å, and hollows of different stacking aren't told apart. Wavenumbers are with the slab held still, so by the reduced mass the stretch of a bond to one of its atoms is too low, by up to about half where that atom is much the lighter. The layer is held still too, so the stretch of a heavy atom's bond to one of its light atoms can be several times too low. The layer's copies are spectators, and whatever the equation names is added to them. Every structure has that same count, which stay whole on the slab but are arranged anew, and its energy is taken against the layer alone, as its own search arranged it, which needn't be the lowest way. What is added can squeeze the spectators into the rest of a small cell, which can cost more than on a wide face at this coverage. Only a metal atom that is added, bare or in a complex, may bond to spectators, and not if one of its ligands is their like. Any other bond to one counts as another species, and so as another step. Whether such a layer would form, or last at a process's temperature, isn't tested here. Each reactant and product is at its lowest found, in a cell of its own with the whole layer. But RuCp2* was sought by landing the free molecule, so a lower form may lie behind a barrier. A path may pass through such a form, and the values still count from the given one.", "the_layer_alone_in_rev-vdW-DF2": {"copies_by_their_bonds": {"C to 1 Ru (×5)": 2}}, "search": "The learned potential PET-MAD began 18 scans and 40 guesses with the bonds half made, tried tops in 64 further arrangements of the spectators, and refined the lowest. DFT tried 3 of its lowest paths, and a lower one may exist. Moves between sites, of the spectators too, are taken to be faster than the step.", "known_errors": ["Against 15 barriers of small molecules on Ru, Rh, Ir and NiAl, derived from measurements (three are those of functionals that match molecular beams, one of them RPBE), the mean absolute error was 0.41 eV (46% of the mean size) in rev-vdW-DF2, 0.50 (55%) in r²SCAN+rVV10, 0.35 (39%) in optB88-vdW and 0.16 (18%) in RPBE. On average rev-vdW-DF2 put the 7 from the gas 0.56 eV (77%) too low, the 5 splittings on the surface 0.29 eV (31%) too low and the 3 recombinations 0.28 eV (22%) too high. In rev-vdW-DF2, 29 differences between them of over 0.2 eV (0.87 on average) were 58% off, and 86% had the right sign. So rev-vdW-DF2 missed our pass mark (0.2 eV and 25%, with differences under 50% off and 85% right in sign). RPBE met it. Trends between faces are barely tested. No measured case had a halogen, a precursor or a large ligand, or was on Mo or a silicide.", "In all 26 whole reactions that were checked against tabulated enthalpies (of metal halides, carbonyls and RuO₄), all four methods put the way from the gaseous precursor to the film too far uphill, by a mean 1.6 to 1.9 eV a molecule (47% to 57% of the mean size). Their spread doesn't show this error, and how it's shared among the steps is unknown.", "That check is of clean faces. Among spectators only two values were checked, water's binding among O on Ru and CO's barrier to burning among O on Rh (with 0.44 of a layer, against the measured 0.5), and the mean absolute error was 0.18 eV (20% of the mean size) in rev-vdW-DF2, 0.33 (37%) in r²SCAN+rVV10, 0.18 (21%) in optB88-vdW and 0.27 (30%) in RPBE. These are too few for a pass.", "A lower arrangement may exist. A fragment that is no step's reactant has seldom had such a start.", "Of 161 random states and tops on covered faces, a search twice as long from another seed found one lower by over 0.1 eV for 29 (18%), by 1.12 eV at most, and only a higher one for 25. It found one for 1 of the 2 that had none.", "In 14 random cases with no spin in the narrower cells, VASP's r²SCAN+rVV10 gave the saddles' heights over their two ends within 0.008 eV of this program's on average (1.0% of their mean size), and 0.04 eV at worst."], "outcome": "The top is a saddle that was converged on DFT's forces, with a negative curvature along its mode. DFT relaxations from its two sides gave the structures before and after it. Those could stop at 0.05 eV/Å, so either may be a shelf and no true minimum.", "top_above_the_reactants_eV": {"covered": {"rev-vdW-DF2": 0.1, "r²SCAN+rVV10": -0.03, "optB88-vdW": 0.33, "RPBE": 0.75, "range": "0.78 eV, 258% of their mean size (0.36 eV without RPBE)"}, "clean": {"rev-vdW-DF2": 0.27, "r²SCAN+rVV10": 0.28, "optB88-vdW": 0.31, "RPBE": 0.23}}, "top_above_the_free_molecule_eV": {"covered": {"rev-vdW-DF2": -0.59, "r²SCAN+rVV10": -0.88, "optB88-vdW": -0.54, "RPBE": 1.09, "range": "1.97 eV, 254% of their mean size (0.34 eV without RPBE)", "signs": "differ, but only by RPBE's"}, "clean": {"rev-vdW-DF2": -0.85, "r²SCAN+rVV10": -1.15, "optB88-vdW": -0.76, "RPBE": 0.75}}, "rise_of_the_top_from_the_clean_face_eV": {"rev-vdW-DF2": 0.26, "r²SCAN+rVV10": 0.27, "optB88-vdW": 0.21, "RPBE": 0.34, "range": "0.13 eV, 48% of their mean size (0.06 eV without RPBE)", "signs": "agree"}, "rates": {"about": "By transition-state theory, at kT/h over the highest in free energy of the top and the two sides, with no tunnelling, diffusion or count of equivalent paths. Where two fragments meet, a constant is per site, and is to be multiplied by both coverages. The adsorbate's atoms vibrate harmonically on a rigid slab, with imaginary modes and those under 50 cm⁻¹ raised to that, which understates the entropy of what is loosely bound. They leave out the layer's own vibrations and the entropy of its arrangements. The products apart have no energy here, so no rise to them is counted.", "°C": [200, 300, 400], "forward": {"rev-vdW-DF2_zero_point_change_to_the_top_eV": -0.2, "rev-vdW-DF2_prefactor_over_the_top_at_300_°C_per_s": "2.6e+12", "log10_rate_constant_per_s": {"rev-vdW-DF2": [13.0, 13.1, 13.1], "r²SCAN+rVV10": [13.0, 13.1, 13.1], "optB88-vdW": [10.9, 11.3, 11.5], "RPBE": [6.5, 7.6, 8.4], "range": [6.5, 5.5, 4.7], "range_without_RPBE": [2.1, 1.8, 1.6]}}, "from_the_gas": {"about": "Of an ideal gas that is trapped at every collision, and then either leaves or takes this step, on 15 sites a nm². It assumes a free way to where the path begins, which may be a ready hole in the layer, so the real chance may be orders of magnitude lower.", "collisions_per_site_and_s_at_10_Pa": [5300.0, 4800.0, 4500.0], "log10_chance_per_collision_if_the_way_in_is_free": {"rev-vdW-DF2": [0.0, 0.0, 0.0], "r²SCAN+rVV10": [0.0, 0.0, 0.0], "optB88-vdW": [0.0, 0.0, 0.0], "RPBE": [-13.8, -11.9, -10.5], "range": [13.8, 11.9, 10.5], "range_without_RPBE": [0.0, 0.0, 0.0]}}}, "in_rev-vdW-DF2": {"apart": {"RuCp2*": "no bond to the slab", "H*": "H to 3 Ru"}, "along_the_path": {"before": {"eV_against_the_top_on_the_structures_mesh": -0.08, "parting_C2–H3_Å": 1.18, "bonded": "C to 1 Ru (×3); H to 1 Ru"}, "top": {"eV_against_the_top_on_the_structures_mesh": 0.0, "parting_C2–H3_Å": 1.47, "bonded": "C to 3 Ru; H to 1 Ru; C to 1 Ru (×2)"}, "after": {"eV_against_the_top_on_the_structures_mesh": -0.83, "parting_C2–H3_Å": 2.99, "bonded": "C to 3 Ru; H to 3 Ru; C to 1 Ru (×2)"}}, "at_the_top": {"bonds_to_the_slab_Å": {"C2–Ru(s)": [2.1, 2.46, 2.46], "H3–Ru(s)": [1.7], "C4–Ru(s)": [2.42], "C10–Ru(s)": [2.44]}, "own_bonds_Å": {"Ru1–C2": 2.25, "Ru1–C4": 2.19, "C2–C4": 1.49, "Ru1–C6": 2.18, "C4–C6": 1.44, "Ru1–C8": 2.18, "C6–C8": 1.43, "Ru1–C10": 2.19, "C2–C10": 1.49, "C8–C10": 1.44, "Ru1–C12": 2.19, "Ru1–C14": 2.19, "C12–C14": 1.43, "Ru1–C16": 2.17, "C14–C16": 1.44, "Ru1–C18": 2.18, "C16–C18": 1.44, "Ru1–C20": 2.19, "C12–C20": 1.43, "C18–C20": 1.43}, "bader_charge_e": -0.2, "bader_charges_e": {"Ru1": 0.64, "C2": -0.3, "C4": -0.21, "C6": -0.1, "C8": -0.1, "C10": -0.2, "C12": -0.1, "C14": -0.1, "C16": -0.1, "C18": -0.1, "C20": -0.1}, "work_function_eV": {"the_layer_alone": 4.33, "with_it": 3.68}, "wavenumbers_cm-1": "731i 30 40 50 57 65 140 144 194 198 330 370 392 400 408 426 462 517 535 582 588 725 735 779 781 792 799 810 814 817 820 846 869 871 917 987 990 994 1031 1039 1042 1046 1053 1098 1221 1240 1281 1339 1342 1344 1369 1398 1398 1674 3063 3072 3116 3119 3127 3133 3135 3146 3153", "to_the_nearest_spectators_Å": ["H13–H(l) 2.63", "C6–H(l) 2.95"], "structure_Å": "Ru1 0.00 0.00 3.90; C2 0.29 0.14 1.67; H3 -0.97 -0.61 1.70; C4 0.25 1.49 2.31; H5 -0.59 2.19 2.24; C6 1.33 1.60 3.25; H7 1.56 2.49 3.83; C8 2.06 0.37 3.27; H9 2.94 0.16 3.86; C10 1.44 -0.54 2.34; H11 1.65 -1.61 2.28; C12 -2.06 -0.22 4.61; H13 -2.92 0.15 4.06; C14 -1.30 0.53 5.58; H15 -1.50 1.54 5.90; C16 -0.24 -0.32 6.04; H17 0.51 -0.05 6.77; C18 -0.34 -1.58 5.37; H19 0.31 -2.44 5.50; C20 -1.47 -1.52 4.49; H21 -1.80 -2.31 3.81; Ru(s) 1.93 -0.50 -0.05; Ru(s) 0.57 1.87 -0.06; Ru(s) -0.82 -0.51 0.01; H(l) -4.00 -1.66 2.48; H(l) 3.72 3.17 2.49"}}, "notes": ["RuCp2* is bound differently on the clean face (C to 1 Ru (×3)), so the two faces' values are of unlike states.", "Where a top lies below the reactants or the products, the barrier is only the rise to the higher of those.", "In RPBE the reactant lies above the free molecule at this structure, so barriers and rates from that state mean little there."], "doubts": ["The barrier to getting through the layer from the gas has no estimate here, and may be what limits this step."], "run_times": ["a search for a fragment's layers with the learned potential PET-MAD (180 atoms): 3,117 s on 16 vCPUs (AMD EPYC).", "anneals by molecular dynamics, and relaxations with a learned potential, and not DFT (120 atoms): 111 s on one shared H100.", "relaxations with a learned potential, and not DFT (120 atoms): 2 s on one shared H100.", "rev-vdW-DF2 relaxation of a slab in our DFT code, 4 runs (120 atoms): 376 to 642 s each on 16 vCPUs (AMD EPYC).", "rev-vdW-DF2 single point on a slab in our DFT code, with a search for lower electronic states, 4 runs (120 to 141 atoms): 165 to 1,982 s each on 16 vCPUs (AMD EPYC, Intel Xeon).", "a search for a fragment's poses with the learned potential PET-MAD (121 atoms): 428 s on 16 vCPUs (AMD EPYC).", "a search for a step's saddles with the learned potential PET-MAD, 2 runs (121 to 141 atoms): 1,082 to 2,751 s each on 16 vCPUs (AMD EPYC).", "a search for a fragment's poses among spectators with the learned potential PET-MAD (141 atoms): 530 s on 16 vCPUs (AMD EPYC).", "rev-vdW-DF2 search for a saddle and its ends in our DFT code, with the learned potential PET-MAD choosing the steps (141 atoms): 6,357 s on 16 vCPUs (Intel Xeon).", "r²SCAN+rVV10 single point on a slab in our DFT code, with a search for lower electronic states, 2 runs (120 to 141 atoms): 475 to 849 s each on 16 vCPUs (AMD EPYC, Intel Xeon).", "optB88-vdW single point on a slab in our DFT code, with a search for lower electronic states, 2 runs (120 to 141 atoms): 149 to 250 s each on 16 vCPUs (AMD EPYC, Intel Xeon).", "RPBE single point on a slab in our DFT code, with a search for lower electronic states, 2 runs (120 to 141 atoms): 131 to 140 s each on 16 vCPUs (AMD EPYC, Intel Xeon).", "rev-vdW-DF2 force constants of an adsorbate by finite differences in our DFT code, 4 runs (141 atoms): 1,074 to 1,690 s each on 16 vCPUs (AMD EPYC, Intel Xeon)."]}